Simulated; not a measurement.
{"formula": "C8H16Cl2N2OPtS", "space_group": "P-1", "property": "band gap", "method": {"name": "HSE06, without phonons or spin–orbit coupling, but for the values that name the coupling", "program": "dft", "known_error": "In our tests on crystals of molecules or rare-gas atoms, HSE06's gap was 2 to 4.6 eV narrower than our G₀W₀'s and 3.8 narrower than one measured band gap, though 0.3 above one edge of absorption."}, "notes": ["If this gap lies between the filled and the empty d levels of Pt, excitations within that shell can absorb light far below it.", "HSE06's band edges were sought on its k-mesh, at points where the ground state's bands lie at or near their edges, and where its own levels pointed to a narrower gap. So a place that symmetry doesn't fix is usually taken from those bands, and is only rough.", "The change that spin–orbit coupling makes to the gap is from HSE06 made self-consistent with it.", "Coordinates of k are in the reciprocal axes of the conventional cell."], "structure": {"cell": {"a": 7.733, "b": 8.203, "c": 9.861, "alpha": 85.83, "beta": 86.23, "gamma": 83.37}, "sites": [["N", "2i", 0.2314, 0.2171, 0.2077], ["N", "2i", 0.2282, 0.0741, 0.4349], ["H", "2i", 0.0254, 0.3973, 0.1649], ["H", "2i", 0.0839, 0.6381, 0.506], ["H", "2i", 0.1239, 0.1084, 0.0507], ["H", "2i", 0.1649, 0.4449, 0.2895], ["H", "2i", 0.1425, 0.3878, 0.9163], ["H", "2i", 0.1688, 0.5603, 0.667], ["H", "2i", 0.2055, 0.6067, 0.0649], ["H", "2i", 0.2603, 0.4718, 0.5136], ["H", "2i", 0.2833, 0.7855, 0.315], ["H", "2i", 0.3184, 0.001, 0.112], ["H", "2i", 0.3457, 0.4561, 0.8673], ["H", "2i", 0.3601, 0.147, 0.8813], ["H", "2i", 0.3984, 0.4842, 0.1128], ["H", "2i", 0.4577, 0.6211, 0.3379], ["H", "2i", 0.4919, 0.2129, 0.0038], ["H", "2i", 0.4996, 0.8319, 0.3462], ["Pt", "2i", 0.2232, 0.9603, 0.617], ["C", "2i", 0.1613, 0.3921, 0.1916], ["C", "2i", 0.1988, 0.5834, 0.5585], ["C", "2i", 0.2267, 0.1415, 0.3272], ["C", "2i", 0.2533, 0.1227, 0.084], ["C", "2i", 0.2666, 0.4801, 0.08], ["C", "2i", 0.2747, 0.3903, 0.9493], ["C", "2i", 0.358, 0.2137, 0.9734], ["C", "2i", 0.4037, 0.7439, 0.3652], ["O", "2i", 0.489, 0.3485, 0.3893], ["S", "2i", 0.3544, 0.7277, 0.544], ["Cl", "2i", 0.0711, 0.1988, 0.7018], ["Cl", "2i", 0.2172, 0.834, 0.832]], "relaxed_in": "r²SCAN+rVV10", "starting_structure": "a measured one from the Crystallography Open Database"}, "values": {"band_gap_eV": 4.19, "gap_type": "indirect, but nearly direct", "valence_top_at": "zone-boundary point k = (0.5, 0, 0.5)", "conduction_bottom_at": "zone-boundary point k = (0, 0.5, 0)", "least_direct_gap_eV": 4.22, "least_direct_gap_at": "near k = (0.44, −0.27, 0.21)", "band_gap_with_spin_orbit_eV": 4.15, "least_direct_gap_with_spin_orbit_eV": 4.18}, "ground_state": {"method": "r²SCAN+rVV10", "program": "dft", "energy_above_hull_meV_per_atom": 242, "band_gap_eV": 2.99, "band_gap_with_spin_orbit_eV": 2.95, "magnetic_order": "none"}, "run_times": {"this_property": ["HSE06 single point with band energies (62 atoms, 20 k-points, bands at 7 k-points): 62 s on 32 vCPUs (Intel Xeon).", "HSE06 single point with band energies (62 atoms, 8 k-points, bands at 2 k-points): 25 s on 16 vCPUs (Intel Xeon).", "HSE06+SOC single point with band energies (62 atoms, 8 k-points, bands at 2 k-points): 4.8 min on 32 vCPUs (Intel Xeon).", "Together these used 3.2 vCPU-hours."]}}